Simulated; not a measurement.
{"fragment": "Al(iPr-amd)(C2H5)2", "formula": "AlC12H27N2", "abbreviations": {"iPr-amd": "N,N'-diisopropylacetamidinate, C8H17N2"}, "face": "CoAl(110)", "about": "Part of a network of reactions for the thermal atomic layer deposition of CoAl on itself. The slab was cut from the crystal at rev-vdW-DF2's lattice (a = 2.839 Å), and is 6.2 Å thick, with its lowest 50% of atoms held and Al and Co outermost. It's the face that NiAl and RhAl have lowest in rev-vdW-DF2, and its surface energy is 5% above that of CoAl's own lowest, (210), at the middle of the film's range of chemical potentials. In rev-vdW-DF2's tests of this slab with Cl, CO and an adatom, a finer k-mesh than the energies' moved an energy of adsorption by up to 0.02 eV (0.8%), a wider cell (where the site was the same) by 0.006 eV (0.3%), and more held layers by 0.04 eV (1.9%), where the percentages are of those energies' mean size. The clean slab has no moment in rev-vdW-DF2, but r²SCAN+rVV10 has a magnetic state that is 41 meV an atom lower, which isn't used.", "method": "Plane-wave PAW DFT. rev-vdW-DF2 made the structures and vibrations, from starts that learned potentials proposed, and r²SCAN+rVV10, optB88-vdW and RPBE are single points on those structures. optB88-vdW is close kin to rev-vdW-DF2, so their agreement shows little, and RPBE has no dispersion, so it binds large fragments too weakly. A star marks what is adsorbed. Each fragment is alone in its cell on a clean face, where a film that grows is crowded and rough. Energies are electronic, with no zero-point energy unless they say so. The slab is Al56Co56, with its lowest 56 atoms held, in a cell of 1.60 nm² by 27.5 Å, with a dipole correction. Its k-mesh is 2×2 shifted for structures and 2×2 shifted for energies, which are extrapolated from a Gaussian smearing of 0.2 eV. Each energy had a search for lower electronic states. rev-vdW-DF2's also tested for a magnet, and the other methods have spin only where it found one. Free molecules and solids were relaxed in rev-vdW-DF2 too, in cells and meshes of their own, and each method has one cutoff for them and the slab. Atoms count as bonded within 1.22 times the sum of their covalent radii plus 0.1 Å, and hollows of different stacking aren't told apart. Wavenumbers are with the slab held still, so by the reduced mass the stretch of a bond to one of its atoms is too low, by up to about half where that atom is much the lighter.", "search": "The learned potential PET-MAD relaxed 112 starts, which were made by docking it at random sites. It then tried 96 changes to the lowest. Another learned potential relaxed 144 more starts. DFT relaxed 5 of the proposed structures. Its state came from none of those searches' starts, but from a second search or a saddle's descent.", "known_errors": ["Against 9 binding energies of H, O and small molecules on Ru, Rh and Ir, derived from measurements, the mean absolute error was 0.33 eV (29% of the mean size) in rev-vdW-DF2, 0.49 (43%) in r²SCAN+rVV10, 0.33 (29%) in optB88-vdW and 0.29 (25%) in RPBE. In rev-vdW-DF2, all of them were too strong. RPBE's error is mostly that of NH₃ and two alkanes, which it binds too weakly or not at all. In rev-vdW-DF2, 7 differences between them of over 0.2 eV (0.61 on average) were 25% off, and 100% had the right sign. So rev-vdW-DF2 missed our pass mark (0.2 eV and 25%, with differences under 50% off and 85% right in sign). Trends between faces are barely tested. No measured case had a halogen, a precursor or a large ligand, or was on Mo or a compound.", "In all 26 whole reactions that were checked against tabulated enthalpies (of metal halides, carbonyls and RuO₄), all four methods put the way from the gaseous precursor to the film too far uphill, by a mean 1.6 to 1.9 eV a molecule (47% to 57% of the mean size). Their spread doesn't show this error, and how it's shared among the steps is unknown.", "A random 75 early fragments were searched again, about three times as hard and from another seed. In rev-vdW-DF2 that found a state over 0.1 eV lower (3% of a mean formation energy) in 6 of them, by at most 0.8 eV. The larger ones among them had had about 50 to 65 starts on PET-MAD, where later ones have 112."], "first_starts_that_became_something_else_on_PET-MAD": {"Al(iPr-amd)(C2H5)* + C2H5*": 17, "Al(C2H5)2* + iPr-amd*": 2, "Al(iPr-amd)(C2H5)* + CH3CH* + H*": 1, "Al(CH3CH(CH3)NC(CH2CH3)(CH3)NCH(CH3)CH3)(C2H5)*": 1}, "adsorption_energy_eV": {"reaction": "Al(iPr-amd)(C2H5)2(g) → Al(iPr-amd)(C2H5)2*", "rev-vdW-DF2": -1.41, "r²SCAN+rVV10": -1.67, "optB88-vdW": -1.46, "RPBE": 1.35, "range": "3.02 eV, 205% of their mean size (0.26 eV without RPBE)", "signs": "differ, but only by RPBE's"}, "formation_energy_eV": {"reaction": "Al(solid) + 12 CH4(g) + 2 NH3(g) → Al(iPr-amd)(C2H5)2* + 13.5 H2(g)", "rev-vdW-DF2": 6.8, "r²SCAN+rVV10": 7.73, "optB88-vdW": 6.4, "RPBE": 11.92, "range": "5.52 eV, 67% of their mean size (1.33 eV without RPBE)", "signs": "agree"}, "desorption": {"about": "Whole, by detailed balance with an ideal gas, assuming that every collision sticks with no barrier, on 15 sites a nm². It may react sooner. The adsorbate's atoms vibrate harmonically on a rigid slab, with imaginary modes and those under 50 cm⁻¹ raised to that, which understates the entropy of what is loosely bound.", "°C": [200, 300, 400], "rev-vdW-DF2_zero_point_change_on_adsorbing_eV": -0.04, "free_energy_of_adsorption_at_10_Pa_eV": {"rev-vdW-DF2": [0.24, 0.6, 0.94], "r²SCAN+rVV10": [-0.01, 0.34, 0.69], "optB88-vdW": [0.2, 0.55, 0.9]}, "log10_rate_constant_per_s": {"rev-vdW-DF2": [6.3, 8.9, 10.7], "r²SCAN+rVV10": [3.6, 6.7, 8.8], "optB88-vdW": [5.8, 8.5, 10.4], "range": [2.7, 2.2, 1.9]}, "unbound_at_this_structure_or_too_weakly_bound_for_a_rate_in": ["RPBE"]}, "in_rev-vdW-DF2": {"bonded": "Al to 2 Al and 1 Co; N to 1 Al; N to 1 Co", "bonds_to_the_slab_Å": {"Al1–Co(s)": [2.42], "Al1–Al(s)": [3.06, 3.12], "N21–Al(s)": [2.05], "N32–Co(s)": [2.04]}, "own_bonds_Å": {"Al1–C2": 2.03, "C2–C5": 1.54, "Al1–C9": 2.02, "C9–C12": 1.53, "C16–C20": 1.51, "Al1–N21": 2.21, "C20–N21": 1.39, "N21–C22": 1.51, "C22–C24": 1.52, "C22–C28": 1.53, "C20–N32": 1.32, "N32–C33": 1.5, "C33–C35": 1.53, "C33–C39": 1.52}, "bader_charge_e": -0.24, "bader_charges_e": {"Al1": 2.11, "C2": -0.64, "C5": 0.03, "C9": -0.62, "C12": 0.01, "C16": 0.02, "C20": 0.94, "N21": -1.4, "C22": 0.29, "C24": 0.01, "C28": 0.01, "N32": -1.11, "C33": 0.29, "C35": 0.01, "C39": 0.01}, "work_function_eV": {"clean": 5.01, "with_it": 4.08}, "d_band_centre_of_the_bonded_atoms_when_clean_eV": -0.72, "largest_move_of_a_slab_atom_Å": 0.23, "wavenumbers_cm-1": "41 46 58 69 80 99 107 109 120 129 136 146 151 160 170 174 183 189 194 201 208 214 225 243 259 270 284 296 317 323 343 389 404 427 440 488 498 550 570 583 603 612 693 749 774 854 880 886 889 892 898 921 922 928 931 972 976 980 994 1012 1093 1098 1105 1108 1128 1143 1146 1150 1208 1212 1216 1243 1252 1272 1323 1347 1350 1355 1356 1361 1362 1367 1369 1373 1391 1407 1416 1422 1424 1429 1433 1438 1442 1444 1447 1451 1454 1465 1496 2520 2713 2715 2767 2858 2884 2900 2915 2921 2927 2938 2949 2954 2960 2963 2964 2979 2988 2992 2997 3006 3009 3010 3031 3061 3076 3105", "poses_and_their_eV_above_it_on_the_structures_mesh": [["Al to 2 Al and 1 Co; N to 1 Al; N to 1 Co", 0.0], ["Al to 2 Al and 2 Co; C to 1 Co; H to 1 Co (×2); N to 1 Al and 1 Co", 0.14], ["no bond to the slab", 0.22]], "structure_Å": "Al1 0.00 0.00 2.19; C2 1.04 1.56 2.98; H3 1.92 1.60 2.30; H4 0.54 2.54 2.82; C5 1.55 1.45 4.42; H6 2.16 2.31 4.71; H7 2.16 0.55 4.56; H8 0.73 1.38 5.16; C9 0.29 -1.62 3.36; H10 -0.42 -2.44 3.14; H11 0.05 -1.28 4.39; C12 1.72 -2.18 3.35; H13 1.89 -2.93 4.14; H14 1.95 -2.68 2.39; H15 2.48 -1.39 3.48; C16 -2.84 -0.92 4.28; H17 -2.78 -1.95 4.65; H18 -3.79 -0.49 4.64; H19 -2.03 -0.36 4.74; C20 -2.71 -0.84 2.78; N21 -2.18 0.33 2.25; C22 -2.66 1.64 2.86; H23 -2.30 2.38 2.10; C24 -4.18 1.72 2.86; H25 -4.51 2.76 3.03; H26 -4.61 1.40 1.88; H27 -4.65 1.09 3.63; C28 -2.10 2.09 4.20; H29 -2.66 1.69 5.06; H30 -1.04 1.82 4.32; H31 -2.17 3.19 4.25; N32 -2.98 -1.85 1.98; C33 -3.70 -3.05 2.54; H34 -4.09 -3.56 1.61; C35 -4.97 -2.76 3.35; H36 -4.79 -2.60 4.42; H37 -5.50 -1.88 2.94; H38 -5.64 -3.62 3.25; C39 -2.79 -4.09 3.19; H40 -2.42 -3.78 4.18; H41 -1.91 -4.31 2.56; H42 -3.35 -5.03 3.31; Al(s) -0.05 2.16 -0.05; Al(s) -2.28 0.48 0.21; Co(s) 0.05 -0.27 -0.21; Co(s) -2.43 -2.00 0.02"}, "doubts": ["Some of these results are doubtful; see the notes after them."], "notes_on_the_results": {"doubts": ["In DFT 2 of its 5 starts didn't stay whole, and the lowest of those became Al(iPr-amd)(C2H5)* + C2H5*, so this minimum may be a high and short-lived one, whose energy is no guide to how strongly the face binds it."]}, "run_times": ["a search for a fragment's poses with the learned potential PET-MAD (154 atoms): 1,429 s on 16 vCPUs (AMD EPYC).", "relaxations with a learned potential, and not DFT (154 atoms): 57 s on one shared H100.", "rev-vdW-DF2 relaxation of a slab, 6 runs (112 to 154 atoms): 90 to 1,222 s each on 16 vCPUs (AMD EPYC, Intel Xeon).", "rev-vdW-DF2 single point on a slab, with a search for lower electronic states, 3 runs (112 to 154 atoms): 52 to 2,811 s each on 16 vCPUs (AMD EPYC).", "r²SCAN+rVV10 single point on a slab, with a search for lower electronic states, 2 runs (112 to 154 atoms): 224 to 563 s each on 16 vCPUs (AMD EPYC, Intel Xeon).", "optB88-vdW single point on a slab, with a search for lower electronic states, 2 runs (112 to 154 atoms): 51 to 66 s each on 16 vCPUs (AMD EPYC).", "RPBE single point on a slab, with a search for lower electronic states, 2 runs (112 to 154 atoms): 48 to 100 s each on 16 vCPUs (AMD EPYC, Intel Xeon).", "rev-vdW-DF2 force constants of an adsorbate by finite differences in the DFT code, 7 runs (154 atoms): 965 to 2,935 s each on 16 vCPUs (AMD EPYC, Intel Xeon)."]}